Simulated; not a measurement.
{"formula": "K2Ac2Hf3O10", "space_group": "I4/mmm", "property": "refractive index and optical absorption", "method": {"name": "r²SCAN by independent particles, moved to HSE06's gap, without excitons, local fields, phonons or spin–orbit coupling", "program": "dft", "known_error": "In our tests on 54 crystals with direct gaps over 1.2 eV, it missed the refractive index measured below the gap by 3% on average, while Abbe numbers were about a quarter too high, and absorption near the edge was often only half the measured."}, "notes": ["The remaining notes are on the crystal's structure and ground state.", "The gap in r²SCAN is typically 20 to 30% too narrow, by our tests."], "caution": "Some of these results are doubtful; see the notes after them.", "values": {"refractive_index_at_long_wavelengths": 1.92, "electronic_permittivity": 3.68, "refractive_index_at_589_nm": 1.95, "refractive_index_at_589_nm_by_polarisation": {"across c": 1.93, "along c": 1.97}, "birefringence_at_long_wavelengths": 0.034, "birefringence_at_589_nm": 0.035, "abbe_number": 47, "onset_of_direct_absorption_at_1_per_μm_eV": 5.95, "onset_above_band_gap_eV": 0.64, "onset_of_direct_absorption_at_10_per_μm_eV": 6.7, "direct_absorption_at_589_nm_per_μm": 0, "efficiency_of_an_ideal_solar_cell_0.5_μm_thick_by_direct_absorption_percent": 0.0}, "structure": {"cell": {"a": 4.082, "c": 31.276}, "sites": [["K", "4e", 0, 0, 0.2873], ["Ac", "4e", 0, 0, 0.4272], ["Hf", "2a", 0, 0, 0], ["Hf", "4e", 0, 0, 0.1416], ["O", "4c", 0, 0.5, 0], ["O", "4e", 0, 0, 0.0657], ["O", "4e", 0, 0, 0.2023], ["O", "8g", 0, 0.5, 0.1264]], "relaxed_in": "r²SCAN", "starting_structure": "a guess, made by putting other elements into another crystal's structure, and relaxing or resizing it with learned potentials"}, "ground_state": {"method": "r²SCAN", "program": "dft", "energy_above_hull_meV_per_atom": 0, "magnetic_order": "none"}, "notes_on_the_results": {"notes": ["Every transition is moved up by 1.05 eV, which makes the least direct gap 5.38 eV, as in HSE06. The band gap in HSE06 is 5.30 eV, and without phonons nothing is absorbed between the two.", "The transition across r²SCAN's least direct gap, at Γ, is forbidden or nearly so: its Kane energy 2|p|²/m is under 0.01 eV. The first transition at that point whose mean Kane energy is 1 eV or more lies 0.55 eV higher.", "Direct absorption that is under 1 per μm, but can still matter in a thick piece, begins at the least direct gap of 5.38 eV.", "Some polarisation reaches 1 per μm at 5.93 eV, and at 6.46 eV all of them do, a spread of 0.53 eV. By axis, it is first reached at 5.93 eV across c and 6.46 eV along c. In between, the strongest absorption falls back to 1.7 per μm, at 6.14 eV.", "Up to 12 eV, the mean ε₂, smoothed by 0.1 eV, has peaks of 6.5 at 8.5 eV and 4.5 at 11.1 eV.", "Spin–orbit coupling, which is left out, narrows the least direct gap by 0.09 eV, and may move the onsets by as much.", "The onsets share the error of HSE06's gap. In our tests on crystals other than halides to which it gave 4 to 6 eV, HSE06 missed 14 measured band gaps by 0.4 eV on average, nearly always too narrow, and 28 edges of absorption by as much, either way."]}, "run_times": {"this_property": ["HSE06 single point with band energies (17 atoms, 25 k-points, bands at 5 k-points): 12 s on 32 vCPUs (AMD EPYC).", "r²SCAN single point with independent-particle optics, 2 runs (17 atoms, 81 k-points): 44 s (1 k-point for the optics, 70 empty bands) and 11 min (94 empty bands, k·p interpolation between the k-points) on 4 vCPUs (Intel Xeon).", "Together these used 53 vCPU-minutes."]}}